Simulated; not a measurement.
{"formula": "YTe2", "space_group": "P4/nmm", "property": "plasma frequency and Fermi velocity", "method": {"name": "r²SCAN+rVV10", "program": "The DFT code and BoltzTraP2 26.3.1", "known_error": "In our tests on 28 metals, its plasma frequencies missed the measured ones by 13% in the median and were mostly too high, most of all in the magnets Fe and FeSn, at 1.7 and 2.6 times the measured."}, "notes": ["BoltzTraP2 interpolated the bands from 5082 irreducible k-points. The sums over the Fermi surface are at 300 K, without spin–orbit coupling. The plasma frequency is Drude's, unscreened. All electrons are taken to have one mean free path λ, which isn't calculated. Correlations that make electrons heavier are left out.", "The remaining notes are on the crystal's structure and ground state.", "A real form can lie above another if it is made at high pressure or temperature. DFT can also misrank two forms, as r²SCAN puts rutile above anatase, and hcp Co above bcc."], "structure": {"origin_choice": 2, "cell": {"a": 4.429, "c": 8.847}, "sites": [["Y", "2c", 0.25, 0.25, 0.271], ["Te", "2a", 0.75, 0.25, 0], ["Te", "2c", 0.25, 0.25, 0.6286]], "relaxed_in": "r²SCAN+rVV10", "starting_structure": "a calculated one from the Materials Project"}, "values": {"plasma_frequency_eV": 4.97, "rms_fermi_velocity_1e5_m_per_s": 13.3, "resistivity_times_mean_free_path_1e-16_ohm_m2": 27.3, "lowest_plasma_frequency_eV": 0.28, "highest_plasma_frequency_eV": 6.08, "resistivity_times_mean_free_path_along_best_axis_1e-16_ohm_m2": 18.2, "resistivity_times_mean_free_path_along_worst_axis_1e-16_ohm_m2": null}, "ground_state": {"method": "r²SCAN+rVV10", "program": "dft", "energy_above_hull_meV_per_atom": 40, "magnetic_order": "none"}, "notes_on_the_results": {"notes": ["The plasma frequency is 6.08 eV in the ab plane and 0.28 along c, with a root mean square of 4.97.", "The resistivity times λ is 18.2 × 10⁻¹⁶ Ω m² in the ab plane and 4500 along c, with a harmonic mean of 27.3. A product of over 999 isn't given as a value, since it is only rough, and the k-mesh's noise can make it far too low.", "The remaining notes are on the crystal's structure and ground state.", "Another structure of this formula, one from Alexandria in space group Immm, lies 19 meV per atom below the crystal."]}, "run_times": {"this_property": ["r²SCAN+rVV10 single point with band energies (6 atoms, 294 k-points, bands at 56 k-points): 11 s on 4 vCPUs (AMD EPYC).", "r²SCAN+rVV10 single point with band energies, 11 runs (6 atoms, 294 k-points): from 7 s (bands at 126 k-points) to 32 s (bands at 2,541 k-points) on 16 vCPUs (AMD EPYC), summing to 2.5 min.", "BoltzTraP2, band interpolation and Boltzmann transport, 5 runs (6 atoms, 3 bands): from 4 s (56 irreducible k-points) to 26 s (1,903 irreducible k-points) on 4 vCPUs (AMD EPYC), summing to 47 s.", "BoltzTraP2, band interpolation and Boltzmann transport (6 atoms, 3 bands, 5,082 irreducible k-points): 2.0 min on 32 vCPUs (AMD EPYC).", "Together these used 1.8 vCPU-hours."]}}